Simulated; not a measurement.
{"formula": "Sr2Sn2AsP", "space_group": "P4mm", "property": "Bader charges", "method": {"name": "r²SCAN+rVV10, with Bader's analysis of the density", "program": "our DFT code", "known_error": "In our tests on over 100 crystals, our DFT code's and VASP's mean charges of an element differed by 0.01 e in the median, and by about 0.3 e at most, in perchlorates, where our DFT code's match a calculation with all the electrons."}, "notes": ["Sites are numbered by element in the order of the structure's list, and are given only where an element's atoms differ by 0.05 e or more.", "A Bader charge is not an oxidation state: in a salt it's usually smaller, and in an alloy it also counts how the atoms share the space.", "Our own script averages the atoms' charges, and gives any maximum of the density on a bond between two like atoms of a non-metal or metalloid to those atoms.", "Electrons between the atoms, as in an electride, count as an atom's unless the density has a maximum there.", "The values leave out spin–orbit coupling."], "structure": {"cell": {"a": 4.392, "c": 9.026}, "sites": [["Sr", "1a", 0, 0, 0], ["Sr", "1b", 0.5, 0.5, 0.3376], ["Sn", "1a", 0, 0, 0.6244], ["Sn", "1b", 0.5, 0.5, 0.7243], ["As", "1a", 0, 0, 0.3429], ["P", "1b", 0.5, 0.5, 0.9972]], "relaxed_in": "r²SCAN+rVV10", "starting_structure": "a calculated one from the Open Quantum Materials Database"}, "values": {"mean_charges_e": {"Sr": 1.44, "Sn": 0.05, "As": -1.45, "P": -1.52}, "charges_of_unlike_sites_e": {"Sn1": 0.02, "Sn2": 0.08}, "mean_basin_volumes_Å3": {"Sr": 19.6, "Sn": 30.8, "As": 37.3, "P": 35.9}}, "ground_state": {"method": "r²SCAN+rVV10", "program": "our DFT code", "energy_above_hull_meV_per_atom": 3, "magnetic_order": "none"}, "run_times": {"this_property": ["Our DFT code, r²SCAN+rVV10 single point with Bader charges (6 atoms, 512 k-points): 24 s on 4 vCPUs (AMD EPYC)."]}}